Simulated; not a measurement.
{"material": "amorphous Y₂O₃", "defect": "interstitial N", "method": "These results are calculated by density functional theory, in the hybrid HSE06 unless a key names another functional. The film is modelled by 6 periodic cells, with no surface, which were chosen from 12 for a low energy and a wide gap. First the learned potential PET-MAD-S 1.6 quenched them from the melt at about 600 K/ps, with springs to keep hot anions from pairing. r²SCAN then aged each by keeping whichever of over 100 local disturbances lowered it, and r²SCAN+rVV10 relaxed it to zero stress. Plain r²SCAN then relaxed its atoms once more. Each site is a random hollow of a cell. The film only relaxes about the defect, and isn't melted or annealed with it, so an impurity that was there during growth may be bonded otherwise. The search can move the defect by a bond or more, and to another place at each charge. Our plane-wave PAW DFT code relaxed each charge at fixed volume and spin, first in r²SCAN (500 eV) from distorted starts and from the neighbouring charges' structures, and then in HSE06 (450 eV) from the best of those, at the k-point (¼, ¼, ¼), with Γ too for the band edges. Spin–orbit coupling and zero-point motion are left out. Charged cells have Kumagai and Oba's correction, and vertical levels that of Gake et al., both in our own code, with the film's dielectric constants from perturbation theory in r²SCAN, at Γ in one to three of its cells.", "known_error": "In our tests, mostly on vacancies, H and main-group guests in oxides and nitrides, a site's thermodynamic level in HSE06 moved by 0.05 eV in VASP at the same structures (root mean square), by 0.2 in a cell four times as large, and by 0.2 with 60% more starts, which moved a mean of six sites by 0.1. Most hardly moved, and a few by 1 eV or more. Those starts moved HSE06's vertical levels by 0.4 eV, and formation energies in both HSE06 and r²SCAN by 0.2, apart from two sites in Si₃N₄. Where we compared them, HSE06's gaps of such cells lay from about 1.5 eV under measured ones (SiO₂ and AlN) to about 1 over (Nb₂O₅), so whether a level near an edge is in a real film's gap isn't settled.", "check_against_measurements": "In HSE06, eleven vertical levels in amorphous oxides were 0.9 eV from measured absorption, photoemission and detrapping energies (root mean square), which misses our bar of 0.6, though an absorption also has the attraction that these leave out. The error in a change was 1.2 eV, against 2.1 for predicting none. HSE06's thermodynamic levels in two silicate glasses failed against redox potentials in melts: under 80% of pairs were in order, and changes were worse than predicting none. A melt compensates each charge and these cells don't, and the errors follow the defect's charge, by about 1 eV for each unit.", "definitions": "A level is the Fermi level at which two relaxed charges are equal in energy, whatever barrier lies between them. A vertical level keeps the atoms of its first charge, and has no attraction between electron and hole. Each method's edges are its own highest filled and lowest empty levels of the same cell with nothing added. They can be tail states, and they and the film's own traps can lie on the miscoordinated atoms that a fast quench leaves. U is the level at which a charge gains an electron less that at which it loses one. It is given only at sites where every carrier is on or beside the defect, so its mean needn't be the difference of the mean levels. A carrier counts as spread if under about half of it lies in a sphere of 15 atoms' volume. So small a cell can't hold a shallow, hydrogen-like state. A state with no unpaired electron is spin-restricted. Each method has its own state of each charge, which is the lowest that it found, except that one with a spread carrier has to be 0.7 eV lower to count, and one with a carrier trapped elsewhere 0.5 eV. Charges that weren't tried can be lower, as the film itself can trap further carriers. A bond is any contact within 0.45 Å of the covalent radii's sum that no third atom bridges at over 80°. Formation energies have the Fermi level at the method's own valence edge, and exchange atoms with N₂ molecules. They leave out what the glass itself gained, where undoing the defect shows a gain. An atom's spin or share is that in its Voronoi cell.", "charges_tried": ["+1", "0", "−1", "−2", "−3"], "site": "4 of 6", "place_angstrom": [9.19, 6.97, 7.44], "the_host_cells_atoms_by_number_of_bonds_in_r2scan": {"O": {"3": 7, "4": 48, "5": 8}, "Y": {"5": 6, "6": 29, "7": 7}}, "structure_before_relaxing_made_from_the_r2scan_host": {"lattice_angstrom": [[11.594, -0.158, -0.03], [-0.158, 11.712, -0.091], [-0.03, -0.091, 11.628]], "positions_angstrom": {"O1": [4.39, 6.68, 3.9], "O2": [10.88, 5.79, 2.07], "O3": [1.93, 5.05, 7.48], "O4": [9.68, 0.1, 11.37], "O5": [0.72, 8.98, 9.62], "O6": [5.37, 1.79, 9.56], "O7": [0.29, 10.9, 3.52], "O8": [0.18, 8.76, 1.19], "O9": [7.73, 2.77, 11.01], "O10": [10.01, 2.57, 5.03], "O11": [1.14, 5.57, 4.32], "O12": [6.66, 1.87, 1.87], "O13": [0.48, 2.6, 2.66], "O14": [7.68, 0.02, 6.76], "O15": [8.54, 6.79, 9.41], "O16": [3.58, 3.66, 2.06], "O17": [2.38, 5.71, 10.26], "O18": [1.54, 11.53, 9.18], "O19": [6.56, 8.72, 9.88], "O20": [8.72, 8.84, 0.97], "O21": [1.76, 1.7, 5.58], "O22": [1.97, 10.77, 6.44], "O23": [4.76, 10.24, 6.23], "O24": [10.82, 11.15, 5.95], "O25": [6.28, 10.77, 0.53], "O26": [9.21, 3.2, 2.23], "O27": [9.63, 9.56, 9.36], "O28": [0.84, 0.33, 0.73], "O29": [6.23, 0.5, 4.26], "O30": [7.48, 0.05, 9.66], "O31": [5.68, 4.64, 11.5], "O32": [7.42, 6.74, 3.65], "O33": [5.56, 7.8, 0.81], "O34": [5.82, 6.02, 9.13], "O35": [4.19, 10.88, 9.27], "O36": [10.77, 8.25, 3.87], "O37": [3.43, 8.11, 9.63], "O38": [5.31, 9.52, 3.33], "O39": [3.22, 0.29, 3.03], "O40": [2.27, 8.83, 3.68], "O41": [8.28, 9.53, 3.79], "O42": [7.39, 3.72, 4.83], "O43": [11.19, 6.35, 10.61], "O44": [7.76, 6.03, 6.47], "O45": [10.81, 8.04, 6.69], "O46": [4.17, 4.03, 8.59], "O47": [10.67, 3.0, 10.52], "O48": [2.32, 2.97, 11.19], "O49": [10.62, 0.36, 8.65], "O50": [9.75, 0.49, 2.88], "O51": [7.94, 8.93, 6.53], "O52": [10.19, 5.5, 5.2], "O53": [8.29, 3.45, 8.44], "O54": [8.42, 5.64, 0.22], "O55": [2.51, 6.45, 1.53], "O56": [10.79, 5.18, 8.13], "O57": [5.07, 7.06, 6.66], "O58": [4.27, 4.22, 5.29], "O59": [1.73, 2.42, 8.47], "O60": [4.15, 0.89, 0.37], "O61": [2.11, 7.94, 6.68], "O62": [3.02, 9.3, 0.65], "O63": [4.23, 1.31, 7.05], "Y64": [3.68, 6.21, 8.37], "Y65": [5.33, 0.02, 2.38], "Y66": [9.11, 1.6, 9.6], "Y67": [3.55, 0.23, 5.35], "Y68": [3.92, 8.02, 2.21], "Y69": [0.77, 7.26, 2.89], "Y70": [1.0, 4.16, 9.49], "Y71": [9.22, 10.59, 7.34], "Y72": [4.72, 9.48, 10.86], "Y73": [3.13, 3.23, 6.86], "Y74": [3.54, 4.79, 0.21], "Y75": [6.14, 3.82, 9.36], "Y76": [6.92, 7.51, 7.88], "Y77": [3.85, 8.34, 5.41], "Y78": [7.03, 8.42, 2.4], "Y79": [6.1, 5.54, 5.08], "Y80": [0.47, 6.19, 6.41], "Y81": [2.49, 9.68, 8.36], "Y82": [11.37, 10.82, 10.29], "Y83": [10.52, 1.73, 1.11], "Y84": [9.99, 10.01, 2.58], "Y85": [6.73, 6.69, 10.93], "Y86": [9.45, 4.77, 9.9], "Y87": [1.67, 7.62, 11.09], "Y88": [0.85, 0.73, 7.45], "Y89": [3.23, 1.34, 9.87], "Y90": [10.04, 7.06, 0.66], "Y91": [11.47, 1.03, 4.34], "Y92": [8.06, 10.09, 10.83], "Y93": [10.78, 4.19, 3.5], "Y94": [8.01, 1.88, 3.8], "Y95": [0.48, 9.55, 5.36], "Y96": [1.67, 10.49, 1.93], "Y97": [2.44, 1.93, 1.51], "Y98": [6.29, 1.05, 11.37], "Y99": [8.94, 4.13, 6.38], "Y100": [6.71, 10.37, 5.14], "Y101": [7.39, 3.91, 1.21], "Y102": [3.11, 4.91, 3.69], "Y103": [10.52, 7.62, 8.84], "Y104": [9.03, 7.47, 5.1], "Y105": [5.82, 0.15, 8.03], "N106": [9.19, 6.97, 7.44]}}, "gap_in_hse06_ev": 5.15, "gap_in_r2scan_ev": 4.18, "levels": [{"charges": "+1/0", "above_valence_edge_in_hse06_ev": 1.88, "below_conduction_edge_in_hse06_ev": 3.27, "above_valence_edge_in_r2scan_ev": 1.11}, {"charges": "0/−1", "above_valence_edge_in_hse06_ev": 2.47, "below_conduction_edge_in_hse06_ev": 2.68, "above_valence_edge_in_r2scan_ev": 1.78}, {"charges": "−1/−2", "above_valence_edge_in_hse06_ev": 3.43, "below_conduction_edge_in_hse06_ev": 1.72, "above_valence_edge_in_r2scan_ev": 2.52}, {"charges": "−2/−3", "above_valence_edge_in_hse06_ev": 2.65, "below_conduction_edge_in_hse06_ev": 2.5, "above_valence_edge_in_r2scan_ev": 1.79}, {"charges": "−1/−3", "above_valence_edge_in_hse06_ev": 3.04, "below_conduction_edge_in_hse06_ev": 2.11, "above_valence_edge_in_r2scan_ev": 2.15}], "vertical_levels": [{"from_charge": "+1", "to_charge": "0", "above_valence_edge_in_hse06_ev": 3.36, "below_conduction_edge_in_hse06_ev": 1.79}, {"from_charge": "0", "to_charge": "+1", "above_valence_edge_in_hse06_ev": 0.42, "below_conduction_edge_in_hse06_ev": 4.73}, {"from_charge": "0", "to_charge": "−1", "above_valence_edge_in_hse06_ev": 3.84, "below_conduction_edge_in_hse06_ev": 1.31}, {"from_charge": "−1", "to_charge": "0", "above_valence_edge_in_hse06_ev": 0.98, "below_conduction_edge_in_hse06_ev": 4.17}, {"from_charge": "−2", "to_charge": "−1", "above_valence_edge_in_hse06_ev": 0.93, "below_conduction_edge_in_hse06_ev": 4.22}, {"from_charge": "−2", "to_charge": "−3", "above_valence_edge_in_hse06_ev": 4.74, "below_conduction_edge_in_hse06_ev": 0.41}, {"from_charge": "−3", "to_charge": "−2", "above_valence_edge_in_hse06_ev": 1.12, "below_conduction_edge_in_hse06_ev": 4.03}], "u_by_charge_in_hse06_ev": {"0": 0.6, "−1": 0.96, "−2": -0.78}, "states_in_hse06": [{"charge": "+1", "unpaired_electrons": 2, "carriers": "on or beside the defect", "lowest_of_the_charges_tried_at_fermi_levels": "below 1.88 eV", "formation_energy_in_hse06_ev": 1.39, "formation_energy_in_r2scan_ev": 2.0, "correction_included_in_hse06_ev": 0.17, "bonds_of_the_added_N": "O at 1.24, Y at 2.46, Y at 2.58 Å", "new_bonds_between_anions": ["O61–N106 at 1.24 Å"], "atoms_with_most_spin": [{"atom": "N106", "spin": 1.29}, {"atom": "O61", "spin": 0.51, "from_the_added_atom_angstrom": 1.2, "bonds": "N at 1.24, Y at 2.39, Y at 2.44, Y at 2.58 Å"}], "other_minima": [{"uncorrected_energy_over_this_in_hse06_ev": 0.06, "unpaired_electrons": 0}, {"uncorrected_energy_over_this_in_hse06_ev": 0.29, "unpaired_electrons": 0}], "unpaired_electrons_tried_in_either_method": [0, 2], "starts": {"HSE06": 3, "r²SCAN": 28}, "largest_force_ev_per_angstrom": 0.01, "relaxed_positions_of_atoms_that_moved_over_0.15_angstrom": {"O22": [1.96, 10.61, 6.5], "O29": [6.35, 0.47, 4.15], "O38": [5.32, 9.39, 3.44], "O45": [10.94, 7.86, 6.68], "O56": [10.78, 5.03, 8.11], "O61": [1.98, 7.65, 5.94], "Y77": [4.1, 8.45, 5.21], "Y80": [0.28, 5.95, 6.38], "Y81": [2.56, 9.82, 8.54], "N106": [13.84, 7.66, 7.12]}}, {"charge": "0", "unpaired_electrons": 1, "carriers": "on or beside the defect", "lowest_of_the_charges_tried_at_fermi_levels": "above 1.88 eV and below 2.47 eV", "formation_energy_in_hse06_ev": 3.26, "formation_energy_in_r2scan_ev": 3.11, "bonds_of_the_added_N": "O at 1.35, Y at 2.39, Y at 2.56 Å", "new_bonds_between_anions": ["O61–N106 at 1.35 Å"], "atoms_with_most_spin": [{"atom": "N106", "spin": 0.69}, {"atom": "O61", "spin": 0.22, "from_the_added_atom_angstrom": 1.3, "bonds": "N at 1.35, Y at 2.23, Y at 2.31, Y at 2.45 Å"}], "other_minima": [{"uncorrected_energy_over_this_in_hse06_ev": 0.48, "unpaired_electrons": 1}], "unpaired_electrons_tried_in_either_method": [1, 3], "starts": {"HSE06": 2, "r²SCAN": 29}, "largest_force_ev_per_angstrom": 0.029, "relaxed_positions_of_atoms_that_moved_over_0.15_angstrom": {"O11": [1.08, 5.44, 4.27], "O29": [6.36, 0.47, 4.17], "O40": [2.31, 8.9, 3.53], "O61": [1.87, 7.69, 5.79], "Y80": [0.37, 6.05, 6.41], "N106": [13.81, 7.66, 7.06]}}, {"charge": "−1", "unpaired_electrons": 0, "carriers": "on or beside the defect", "lowest_of_the_charges_tried_at_fermi_levels": "above 2.47 eV and below 3.04 eV", "formation_energy_in_hse06_ev": 5.74, "formation_energy_in_r2scan_ev": 4.88, "correction_included_in_hse06_ev": 0.02, "bonds_of_the_added_N": "O at 1.50, Y at 2.36, Y at 2.37, Y at 2.46, Y at 2.48 Å", "new_bonds_between_anions": ["O61–N106 at 1.50 Å"], "unpaired_electrons_tried_in_either_method": [0, 2], "starts": {"HSE06": 2, "r²SCAN": 34}, "largest_force_ev_per_angstrom": 0.007, "relaxed_positions_of_atoms_that_moved_over_0.15_angstrom": {"O3": [1.92, 4.84, 7.48], "O5": [0.69, 8.98, 9.77], "O11": [1.12, 5.37, 4.3], "O29": [6.42, 0.47, 4.17], "O40": [2.37, 8.94, 3.49], "O45": [10.57, 8.34, 6.77], "O46": [4.38, 4.1, 8.28], "O59": [1.87, 2.33, 8.5], "O61": [1.64, 7.79, 5.69], "O63": [4.33, 1.24, 6.86], "Y67": [3.44, 0.1, 5.34], "Y69": [0.81, 7.28, 3.07], "Y80": [0.52, 6.02, 6.44], "Y89": [3.2, 1.23, 9.98], "Y95": [0.32, 9.62, 5.38], "N106": [13.74, 7.58, 7.08]}}, {"charge": "−2", "unpaired_electrons": 1, "carriers": "on or beside the defect", "formation_energy_in_hse06_ev": 9.17, "formation_energy_in_r2scan_ev": 7.4, "correction_included_in_hse06_ev": 0.21, "bonds_of_the_added_N": "Y at 2.29, Y at 2.36, Y at 2.37, Y at 2.46 Å", "atoms_with_most_spin": [{"atom": "N106", "spin": 0.79}, {"atom": "O61", "spin": 0.13, "from_the_added_atom_angstrom": 2.3, "bonds": "Y at 2.18, Y at 2.19, Y at 2.20, Y at 2.27 Å"}], "unpaired_electrons_tried_in_either_method": [1], "starts": {"HSE06": 1, "r²SCAN": 29}, "largest_force_ev_per_angstrom": 0.003, "relaxed_positions_of_atoms_that_moved_over_0.15_angstrom": {"O3": [1.96, 4.79, 7.49], "O5": [0.69, 8.99, 9.83], "O11": [1.12, 5.16, 4.32], "O14": [7.6, -0.11, 6.82], "O21": [1.71, 1.56, 5.61], "O22": [1.85, 10.6, 6.54], "O23": [4.63, 10.12, 6.08], "O24": [10.72, 11.29, 5.95], "O29": [6.4, 0.48, 4.18], "O36": [10.63, 8.28, 3.81], "O37": [3.44, 8.07, 9.78], "O38": [5.42, 9.62, 3.15], "O40": [2.49, 9.06, 3.48], "O45": [10.47, 8.42, 6.77], "O46": [4.44, 4.07, 8.22], "O51": [7.76, 8.9, 6.48], "O59": [1.88, 2.3, 8.49], "O61": [1.36, 7.66, 5.22], "O63": [4.29, 1.17, 6.85], "Y67": [3.39, 0.02, 5.32], "Y69": [0.83, 7.29, 3.14], "Y73": [3.22, 3.11, 6.77], "Y77": [3.54, 8.2, 5.56], "Y80": [0.59, 6.0, 6.41], "Y81": [2.43, 9.62, 8.53], "Y89": [3.2, 1.22, 9.98], "Y95": [0.26, 9.57, 5.38], "N106": [13.72, 7.5, 7.36]}}, {"charge": "−3", "unpaired_electrons": 0, "lowest_of_the_charges_tried_at_fermi_levels": "above 3.04 eV", "formation_energy_in_hse06_ev": 11.82, "formation_energy_in_r2scan_ev": 9.19, "correction_included_in_hse06_ev": 0.51, "bonds_of_the_added_N": "Y at 2.15, Y at 2.22, Y at 2.23, Y at 2.25 Å", "other_minima": [{"uncorrected_energy_over_this_in_hse06_ev": 0.68, "unpaired_electrons": 0}], "unpaired_electrons_tried_in_either_method": [0], "starts": {"HSE06": 2, "r²SCAN": 17}, "largest_force_ev_per_angstrom": 0.036, "relaxed_positions_of_atoms_that_moved_over_0.15_angstrom": {"O3": [2.01, 4.92, 7.53], "O4": [9.57, 0.34, 11.29], "O6": [5.15, 1.93, 9.57], "O7": [0.18, 10.9, 3.39], "O8": [0.69, 8.21, 1.2], "O11": [1.19, 5.41, 4.37], "O14": [7.51, 0.0, 6.78], "O17": [2.48, 5.6, 10.21], "O20": [8.24, 8.49, 0.87], "O22": [1.86, 10.64, 6.44], "O27": [10.6, 9.78, 12.27], "O28": [0.94, 0.55, 0.54], "O29": [6.39, 0.42, 4.1], "O30": [7.38, 0.16, 9.66], "O32": [7.43, 6.54, 3.72], "O33": [5.36, 7.79, 0.82], "O34": [5.83, 6.15, 9.26], "O36": [10.65, 8.29, 3.72], "O40": [2.14, 8.67, 3.9], "O41": [8.06, 9.38, 3.76], "O45": [10.96, 7.93, 6.59], "O46": [4.65, 4.24, 7.96], "O49": [10.55, 0.56, 8.52], "O55": [2.65, 6.29, 1.65], "O56": [10.89, 5.01, 8.1], "O58": [4.27, 4.18, 5.13], "O59": [1.92, 2.33, 8.48], "O61": [2.33, 7.71, 6.91], "O62": [3.01, 9.47, 0.63], "O63": [4.32, 1.27, 6.77], "Y67": [3.41, 0.1, 5.28], "Y68": [3.71, 8.15, 2.22], "Y69": [0.71, 7.13, 3.01], "Y73": [3.26, 3.18, 6.77], "Y78": [6.81, 8.17, 2.52], "Y82": [11.18, 10.81, 10.27], "Y84": [9.72, 10.12, 2.6], "Y85": [6.83, 6.83, 11.03], "Y89": [3.08, 1.17, 10.08], "Y90": [10.14, 7.3, 0.69], "Y95": [0.37, 9.57, 5.23], "Y96": [1.2, 10.39, 1.56], "Y102": [3.17, 5.0, 3.59], "N106": [9.56, 9.63, 9.25]}}]}